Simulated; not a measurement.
{"formula": "Y2ScIr4Ga3", "space_group": "P-4m2", "property": "Mössbauer parameters", "of": {"nucleus": "193Ir"}, "method": {"name": "r²SCAN", "program": "dft", "known_error": "These runs use's own PAW data, which differ from the ground state's."}, "notes": ["Spin–orbit coupling is left out, which can move the gradients at and beside Ir. In our tests it moved some heavy elements' by next to nothing, and Bi's in Bi₂Se₃ by over half."], "structure": {"cell": {"a": 4.137, "c": 10.84}, "sites": [["Y", "2g", 0, 0.5, 0.2756], ["Sc", "1a", 0, 0, 0], ["Ir", "1c", 0.5, 0.5, 0.5], ["Ir", "1d", 0, 0, 0.5], ["Ir", "2g", 0, 0.5, 0.8512], ["Ga", "1b", 0.5, 0.5, 0], ["Ga", "2g", 0, 0.5, 0.6238]], "relaxed_in": "r²SCAN", "starting_structure": "a calculated one from the Alexandria database"}, "values": {"sites": {"Ir1": {"isomer_shift_mm_per_s": -0.06, "quadrupole_splitting_mm_per_s": 4.56, "Vzz_1e21_V_per_m2": 29.6, "asymmetry": 0, "Vzz_axis": "along c"}, "Ir2": {"isomer_shift_mm_per_s": -0.03, "quadrupole_splitting_mm_per_s": 4.15, "Vzz_1e21_V_per_m2": 26.9, "asymmetry": 0, "Vzz_axis": "along c"}, "Ir3": {"isomer_shift_mm_per_s": 1.55, "quadrupole_splitting_mm_per_s": -4.81, "Vzz_1e21_V_per_m2": -28.7, "asymmetry": 0.74, "Vzz_axis": "along c (towards a neighbouring Ga)"}}, "mean_isomer_shift_mm_per_s": 0.75}, "ground_state": {"method": "r²SCAN", "program": "dft", "energy_above_hull_meV_per_atom": 70, "magnetic_order": "none"}, "notes_on_the_results": {"notes": ["The parameters are for atoms at rest. Velocities are for the γ ray of 73 keV. The splitting has the sign of eQVzz, for the ground level's tabulated quadrupole moment Q of +751 mb (Stone, IAEA, INDC(NDS)-0833, 2021). A site's number counts its element's sites in the structure's order.", "By Löwdin's projections in the DFT code, Ir1's d orbitals hold 8.11 electrons, and dxy + dx²−y² − (dxz + dyz)/2 − dz² is −0.10, with z along the axis of Vzz; Ir2's d orbitals hold 8.10 electrons, and dxy + dx²−y² − (dxz + dyz)/2 − dz² is −0.11, with z along the axis of Vzz; Ir3's d orbitals hold 8.22 electrons, and dxy + dx²−y² − (dxz + dyz)/2 − dz² is +0.11, with z along the axis of Vzz. These counts move charge from anions to cations, so they compare only between sites with like neighbours, and to about 0.03 electron. A positive imbalance makes Vzz more positive, but uneven p orbitals, which aren't counted, often outweigh it.", "The isomer shift is against Ir metal, from the density at the nucleus by a straight line that is fitted to the measured shifts of 7 sites. So few sites make the known error itself unsure, and five of them are complex ions, which we calculated in salts of our own choice."]}, "run_times": {"this_property": ["r²SCAN single point with electric field gradients (10 atoms, 2,250 k-points): 4.1 min on 4 vCPUs (Intel Xeon).", "r²SCAN single point with electric field gradients on a coarser k-mesh as a check (10 atoms, 968 k-points): 45 s on 4 vCPUs (Intel Xeon).", "r²SCAN single point (10 atoms, 486 k-points): 43 s on 4 vCPUs (AMD EPYC).", "Together these used 22 vCPU-minutes."]}}